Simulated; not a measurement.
{"step": "HCO* → CH* + O*", "face": "Mo(111)", "about": "Part of a network of reactions for the thermal atomic layer deposition of Mo on itself. The slab was cut from the crystal at rev-vdW-DF2's lattice (a = 3.149 Å), and is 9.7 Å thick, with its lowest 50% of atoms held. In rev-vdW-DF2 its surface energy is 8% above that of the lowest face that was tried, (110). In rev-vdW-DF2's tests of this slab with Cl, CO and an adatom, a finer k-mesh than the energies' moved an energy of adsorption by up to 0.03 eV (1.5%), a wider cell (where the site was the same) by 0.010 eV (0.6%), and more held layers by 0.06 eV (3.7%), where the percentages are of those energies' mean size.", "method": "Plane-wave PAW DFT in our DFT code. rev-vdW-DF2 made the structures and vibrations, from starts that learned potentials proposed, and r²SCAN+rVV10, optB88-vdW and RPBE are single points on those structures. optB88-vdW is close kin to rev-vdW-DF2, so their agreement shows little, and RPBE has no dispersion, so it binds large fragments too weakly. A star marks what is adsorbed. Each fragment is alone in its cell on a clean face, where a film that grows is crowded and rough. Energies are electronic, with no zero-point energy unless they say so. The slab is Mo84, with its lowest 42 atoms held, in a cell of 1.20 nm² by 25 Å, with a dipole correction. Its k-mesh is 2×2 shifted for structures and 3×3 shifted for energies, which are extrapolated from a Gaussian smearing of 0.2 eV. Each energy had a search for lower electronic states. rev-vdW-DF2's also tested for a magnet, and the other methods have spin only where it found one. Wavenumbers are with the slab held still, so by the reduced mass the stretch of a bond to one of its atoms is too low, by up to about half where that atom is much the lighter. Reactants and products are each at their lowest found, and apart, from runs that aren't among those timed here. Atoms count as bonded within 1.22 times the sum of their covalent radii plus 0.1 Å, and hollows of different stacking aren't told apart.", "search": "The learned potential PET-MAD began 18 scans and 40 guesses with the bonds half made, and refined the lowest, which it also tried at 24 other places. Another learned potential climbed from 32 copies of the lowest tops. DFT tried 2 of the lowest paths, and a lower one may exist. Moves between sites and conformers are taken to be faster than the step. One calculator jumped between all these structures, which is the likely cause of any warning on its trajectory's energy.", "known_errors": ["Against 15 barriers of small molecules on Ru, Rh, Ir and NiAl, derived from measurements (three are those of functionals that match molecular beams, one of them RPBE), the mean absolute error was 0.41 eV (46% of the mean size) in rev-vdW-DF2, 0.50 (55%) in r²SCAN+rVV10, 0.35 (39%) in optB88-vdW and 0.16 (18%) in RPBE. On average rev-vdW-DF2 put the 7 from the gas 0.56 eV (77%) too low, the 5 splittings on the surface 0.29 eV (31%) too low and the 3 recombinations 0.28 eV (22%) too high. In rev-vdW-DF2, 29 differences between them of over 0.2 eV (0.87 on average) were 58% off, and 86% had the right sign. So rev-vdW-DF2 missed our pass mark (0.2 eV and 25%, with differences under 50% off and 85% right in sign). RPBE met it. Trends between faces are barely tested. No measured case had a halogen, a precursor or a large ligand, or was on Mo or a silicide.", "A random 162 steps were searched again on PET-MAD alone, about three times as hard and from another seed. In rev-vdW-DF2 its top was over 0.1 eV lower (about 14% of a typical barrier) in 24, and that much higher in 11. Only 10 of the lower ones were converged saddles that lead to the products, and those were at most 0.5 eV lower.", "As a test of the program alone, VASP made r²SCAN+rVV10 single points on the same structures for 1099 steps of smaller fragments without spin. Its barriers differed from our DFT code's by a mean 0.004 eV (0.6% of their mean size), and by at most 0.03."], "outcome": "The top is a saddle that was converged on DFT's forces, with a negative curvature along its mode. DFT relaxations from its two sides gave the structures before and after it. Those could stop at 0.05 eV/Å, so either may be a shelf and no true minimum.", "top_above_the_reactants_eV": {"rev-vdW-DF2": 0.42, "r²SCAN+rVV10": 0.48, "optB88-vdW": 0.43, "RPBE": 0.59, "range": "0.17 eV, 35% of their mean size (0.06 eV without RPBE)"}, "reaction_energy_eV": {"rev-vdW-DF2": -1.52, "r²SCAN+rVV10": -1.58, "optB88-vdW": -1.49, "RPBE": -1.19, "range": "0.39 eV, 27% of their mean size (0.09 eV without RPBE)", "signs": "agree"}, "rates": {"about": "By transition-state theory, at kT/h over the highest in free energy of the top and the two sides, with no tunnelling, diffusion or count of equivalent paths. Where two fragments meet, a constant is per site, and is to be multiplied by both coverages. The adsorbate's atoms vibrate harmonically on a rigid slab, with imaginary modes and those under 50 cm⁻¹ raised to that, which understates the entropy of what is loosely bound.", "°C": [200, 300, 400], "forward": {"rev-vdW-DF2_zero_point_change_to_the_top_eV": -0.03, "rev-vdW-DF2_prefactor_over_the_top_at_300_°C_per_s": "6.1e+12", "log10_rate_constant_per_s": {"rev-vdW-DF2": [8.6, 9.4, 9.9], "r²SCAN+rVV10": [8.0, 8.9, 9.5], "optB88-vdW": [8.5, 9.3, 9.9], "RPBE": [6.8, 7.9, 8.7], "range": [1.8, 1.5, 1.2], "range_without_RPBE": [0.6, 0.5, 0.4]}}, "backward": {"rev-vdW-DF2_zero_point_change_to_the_top_eV": -0.01, "rev-vdW-DF2_prefactor_over_the_top_at_300_°C_per_s": "1.2e+13", "log10_rate_constant_per_s": {"rev-vdW-DF2": [-7.6, -3.9, -1.4], "r²SCAN+rVV10": [-8.7, -4.9, -2.2], "optB88-vdW": [-7.4, -3.8, -1.2], "RPBE": [-5.8, -2.5, -0.1], "range": [2.9, 2.4, 2.1], "range_without_RPBE": [1.3, 1.1, 1.0]}}}, "in_rev-vdW-DF2": {"apart": {"HCO*": "C to 3 Mo; H to 1 Mo; O to 1 Mo", "CH*": "C to 4 Mo", "O*": "O to 4 Mo"}, "along_the_path": {"before": {"eV_against_the_top_on_the_structures_mesh": -0.34, "parting_C1–O3_Å": 1.38, "bonded": "C to 4 Mo; H to 1 Mo; O to 2 Mo"}, "top": {"eV_against_the_top_on_the_structures_mesh": 0.0, "parting_C1–O3_Å": 1.81, "bonded": "C to 4 Mo; O to 2 Mo"}, "after": {"eV_against_the_top_on_the_structures_mesh": -1.84, "parting_C1–O3_Å": 3.19, "bonded": "C to 4 Mo; O to 2 Mo"}}, "at_the_top": {"bonds_to_the_slab_Å": {"C1–Mo(s)": [2.12, 2.17, 2.4, 2.67], "O3–Mo(s)": [2.0, 2.06]}, "own_bonds_Å": {"C1–H2": 1.1}, "bader_charge_e": -1.47, "bader_charges_e": {"C1": -0.6, "H2": 0.07, "O3": -0.93}, "work_function_eV": {"clean": 4.27, "with_it": 4.27}, "d_band_centre_of_the_bonded_atoms_when_clean_eV": -0.17, "largest_move_of_a_slab_atom_Å": 0.16, "wavenumbers_cm-1": "481i 132 326 344 400 513 576 955 2966", "structure_Å": "C1 0.00 0.00 0.61; H2 0.45 -0.05 1.61; O3 -1.53 -0.78 1.17; Mo(s) 0.60 -0.48 -1.36; Mo(s) -2.06 0.09 -0.61; Mo(s) -0.23 2.08 0.04; Mo(s) -1.07 -2.38 0.05"}}, "run_times": ["a search for a fragment's poses with the learned potential PET-MAD (87 atoms): 134 s on 16 vCPUs (AMD EPYC).", "a search for a step's saddles with the learned potential PET-MAD (87 atoms): 1,944 s on 16 vCPUs (Intel Xeon).", "rev-vdW-DF2 search for a saddle and its ends in our DFT code, with the learned potential PET-MAD choosing the steps (87 atoms): 1,103 s on 16 vCPUs (AMD EPYC).", "rev-vdW-DF2 relaxation of a slab in our DFT code (84 atoms): 71 s on 16 vCPUs (Intel Xeon).", "rev-vdW-DF2 single point on a slab in our DFT code, with a search for lower electronic states, 3 runs (84 to 87 atoms): 55 to 1,309 s each on 16 vCPUs (AMD EPYC, Intel Xeon).", "r²SCAN+rVV10 single point on a slab in our DFT code, with a search for lower electronic states, 2 runs (84 to 87 atoms): 183 to 241 s each on 16 vCPUs (AMD EPYC).", "optB88-vdW single point on a slab in our DFT code, with a search for lower electronic states, 2 runs (84 to 87 atoms): 65 to 81 s each on 16 vCPUs (AMD EPYC, Intel Xeon).", "RPBE single point on a slab in our DFT code, with a search for lower electronic states, 2 runs (84 to 87 atoms): 79 to 168 s each on 16 vCPUs (Intel Xeon).", "searches for saddles and their ends with a learned potential, and not DFT (87 atoms): 15 s on one shared H100.", "rev-vdW-DF2 force constants of an adsorbate by finite differences in our DFT code (87 atoms): 690 s on 16 vCPUs (Intel Xeon)."]}